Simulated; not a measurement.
{"formula": "GdOs2GeSi", "space_group": "I4mm", "property": "Mössbauer parameters", "of": {"nucleus": "189Os"}, "method": {"name": "r²SCAN", "program": "dft", "known_error": "These runs use the DFT code's usual PAW data, as the ground state did."}, "notes": ["The parameters are for atoms at rest. Velocities are for the γ ray of 36.2 keV. The coupling is eQVzz, for the ground level's tabulated quadrupole moment Q of +860 mb (Stone, IAEA, INDC(NDS)-0833, 2021).", "The hyperfine field rests on the calculated magnetic order, leaves out its orbital and dipolar parts, which can be as large, and isn't given as a value. It has hardly been tested at this nucleus, and may be several times off.", "The isomer shift is against a source of ¹⁸⁹Ir, from the density at the nucleus by a straight line that is fitted to the measured shifts of 5 sites. So few sites, none of them in an alloy, make the known error itself unsure, and three of them are complex ions, which we calculated in salts of our own choice. We haven't compared this nucleus's calculated couplings with measured ones.", "Spin–orbit coupling is left out, which can move the gradients at and beside Gd and Os. In our tests it moved some heavy elements' by next to nothing, and Bi's in Bi₂Se₃ by over half.", "The gradients are those of the magnetic state, whose order, uneven filling of the orbitals or slight distortion can give a site a gradient or an asymmetry that the structure's symmetry forbids.", "The remaining notes are on the crystal's structure and ground state.", "r²SCAN can choose the wrong magnetic order in a metal."], "caution": "The crystal's structure or ground state is in some doubt; see the notes after the results.", "structure": {"cell": {"a": 4.201, "c": 9.831}, "sites": [["Gd", "2a", 0, 0, 0], ["Os", "4b", 0, 0.5, 0.2465], ["Ge", "2a", 0, 0, 0.377], ["Si", "2a", 0, 0, 0.6351]], "relaxed_in": "r²SCAN", "starting_structure": "a guess, made by putting other elements into another crystal's structure, and relaxing or resizing it with learned potentials"}, "values": {"sites": {"Os": {"isomer_shift_mm_per_s": 0.4, "quadrupole_coupling_mm_per_s": 11.78, "Vzz_1e21_V_per_m2": 16.5, "asymmetry": 0.57, "Vzz_axis": "along c", "contact_hyperfine_field_T": null}}}, "ground_state": {"method": "r²SCAN", "program": "dft", "energy_above_hull_meV_per_atom": 6, "magnetic_order": "ferromagnetic", "kind_of_order_is_decided_in_this_method": false}, "notes_on_the_results": {"notes": ["At Os the calculation gives a contact hyperfine field of −12.7 T, counted as positive along the crystal's net spin moment.", "By Löwdin's projections in the DFT code, Os's d orbitals hold 7.25 electrons, and dxy + dx²−y² − (dxz + dyz)/2 − dz² is −0.17, with z along the axis of Vzz. These counts move charge from anions to cations, so they compare only between sites with like neighbours, and to about 0.03 electron. A positive imbalance makes Vzz more positive, but uneven p orbitals, which aren't counted, often outweigh it.", "The remaining notes are on the crystal's structure and ground state.", "The magnetic order is undecided, since the lowest states are too close to rank with confidence."]}, "run_times": {"this_property": ["r²SCAN single point with electric field gradients (5 atoms, 4,800 k-points, spin-polarised): 5.3 min on 4 vCPUs (Intel Xeon).", "r²SCAN single point with electric field gradients on a coarser k-mesh as a check (5 atoms, 2,025 k-points, spin-polarised): 2.9 min on 4 vCPUs (Intel Xeon).", "r²SCAN single point (5 atoms, 1,152 k-points, spin-polarised): 35 s on 4 vCPUs (AMD EPYC).", "Together these used 35 vCPU-minutes."]}}